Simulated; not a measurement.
{"title": "On β-Si₃N₄(0001) with 6.0 F and 6.0 NH per nm², HBr hands one Br to one Si atom, and leaves with one of the surface's halogen atoms", "sort": "barrier of a ligand exchange", "process": "A model of a step in thermal atomic layer etching. Materials and reagents are varied systematically, so this pair needn't be a known or workable etch.", "equation": "F* + HBr → Br* + HF", "notation": "A star marks what is bound to the surface. Each gas is the one written molecule, though some would condense or form dimers, as those of Al and Ga do strongly.", "surface": "β-Si₃N₄(0001) with 6.0 F and 6.0 NH per nm². The reacting atom is one of the top Si atoms, chosen for its bonds to F. It starts with 3 N and 1 F as neighbours, of which 1 F is terminal. Only paths that hand the ligand to that atom were searched.", "series": [{"series": "On fluorides and fluorinated surfaces, HBr hands one Br to a metal atom, and leaves with one of the surface's halogen atoms", "what_changes": "the surface", "here": "β-Si₃N₄(0001) with 6.0 F and 6.0 NH per nm²"}, {"series": "On β-Si₃N₄(0001) with 6.0 F and 6.0 NH per nm², a reagent hands one Br to one Si atom, and leaves with one of the surface's halogen atoms", "what_changes": "the reagent", "here": "HBr"}, {"series": "On β-Si₃N₄(0001) with 6.0 F and 6.0 NH per nm², HL hands one L to one Si atom, and leaves with one of the surface's halogen atoms", "what_changes": "the ligand L", "here": "Br"}], "method": {"slab": "The slab was cut from the bulk crystal, with five atomic planes. Its lowest layers are held at the bulk's places, and their cut bonds are capped with H. Its top was annealed with the learned potential PET-MAD-S 1.6, and r²SCAN+rVV10 then chose among several forms. For this record DFT relaxed all but the 60 held atoms of the slab's 141 (Si₄₅N₆₀H₂₇F₉), in a periodic cell of 13.16 by 13.16 Å at 120° (1.50 nm²) that is 22.5 Å high.", "dft": "Plane-wave PAW DFT, with a cutoff of 570 eV (around which the plane waves fade out), the Γ point alone, Gaussian smearing of 0.02 eV and a dipole correction. Each gas is one molecule in a box, at the same cutoff. Structures were converged on r²SCAN+rVV10's own forces, to 0.03 eV/Å unless a doubt says otherwise, by our optimiser, in which a learned potential only chooses the next point. Each energy is then a single point with a search for lower electronic states, magnetic ones included. The values in HSE06-D3(BJ), rev-vdW-DF2, RPBE and ωB97M-V are such single points on r²SCAN+rVV10's structures, and not those methods' own minima or saddles. RPBE has no dispersion term, so can put a state that dispersion binds, as it does a large adsorbed molecule, far too high. The values on a finer k-mesh are single points on the same structures.", "search": "Paths were searched with the potential PET-MAD (PET-MAD-S 1.6, learned from r²SCAN without spin), with D3(BJ) added. From 1 choice of reacting atoms it relaxed 189 poses with the bonds half made, tried to climb from 1 of them to saddles, and drove the bonds from 20 other starts, and found 21 paths, repeats included. One of the lowest paths was then tried in DFT. Each saddle has a negative curvature in DFT, and was followed down on both sides. A lower path, or another reaction altogether, may exist. Any barrier between the gas and the path's start wasn't searched for in DFT. Where a path's products lie above its saddle, it was ranked mostly by their energy in the potential. The potential also searched for deeper bound states, from about 30 starts in which the ligand had already passed. By the potential, none was deep enough for its rise to the products to exceed the path's largest.", "clusters": "A value “on a cluster” is the slab's in ωB97M-V, plus the named method's less ωB97M-V's on H7BrFN3Si, which is cut from each structure around the reacting atoms, with H on its 5 cut bonds. A gas is its own cluster. Those runs are the DFT code's, all-electron and scalar-relativistic, with the functionals in x2c-TZVPPall with added diffuse functions, and with no counterpoise correction. CCSD(T) is on restricted Hartree–Fock orbitals, with a frozen core and frozen natural orbitals, in x2c-TZVPPall, and MP2 adds the step to x2c-QZVPPall with diffuse functions, without extrapolating. Whatever the cluster leaves out, such as most of a molecule's binding by dispersion, stays the hybrid's. As a test of the cut, the change from r²SCAN+rVV10 to ωB97M-V in the barrier differs by 0.02 eV between cluster and slab, or 1% of that value.", "zero_point_terms": "They are harmonic, from the vibrations of 8 atoms at and around the reacting bonds, with all the others held.", "warnings": "The optimiser's points go through the program's interface for dynamics, which can warn of a trajectory's energy whenever the search jumps to an unrelated structure. A real change of electronic state at a given structure shows against its single point, and is then listed as a doubt."}, "known_errors": ["This sort missed our check against the temperatures at which chlorosilanes begin to exchange Cl for F on fluoride powders, which tests only an order. Over 14 cases, the path's highest point over the free reagent in r²SCAN+rVV10 put 16 of 22 like pairs (73%) in the measured order, where the mark was 75% and chance gives 50%. No other reagent or sort of surface was tested. Si(CH₃)₄, which doesn't react, lay above SiCl₄ on 5 of the 5 fluorides that have both values, where the mark was 5 of 6. No single step's measured barrier was found.", "A search with twice the effort and another seed led DFT to a highest saddle or a product over 0.1 eV lower in 8 of 28 repeated cases (by up to 1.19 eV), and to another sort of outcome in 3. On bare oxides alone, it found a lower one in 4 of 7. A finer k-mesh changed 14 cases' energies by 0.003 eV on average (0.4% of their mean size), and by at most 0.01.", "Molecules and crystals passed our check of the changes between like cases, against measured or tabulated enthalpies, which include the vibrations that these energies lack. r²SCAN+rVV10's mean errors, with their shares of the enthalpies' mean size, were 0.17 eV (5%) for 19 sublimations of halides, 0.10 eV (9%) for 13 gaseous dimers and adducts, 0.31 eV (33%) for 9 gas reactions that each exchange two to four F for Cl (half of it from InF₃ alone) and 0.33 eV (35%) for 4 reactions that form gaseous acetylacetonates. In the first two groups its values mostly lie above the enthalpies. On r²SCAN+rVV10's structures the four shares were 4, 8, 50 and 52% in HSE06-D3(BJ); 11, 10, 39 and 46% in rev-vdW-DF2; 43, 42, 41 and 53% in RPBE; 4, 5, 35 and 24% in ωB97M-V.", "Energies are electronic ones, extrapolated to no smearing, with no zero-point, thermal or entropy terms and no spin–orbit coupling. They hold for this slab and coverage, and the slab's size wasn't varied for this case."], "reacting_bonds": {"site_and_mechanism": "H goes to a terminal F of the same Si atom", "bonds_to_form": ["Br143–Si85", "H142–F133"], "bonds_to_break": ["H142–Br143"], "bonds_free_to_break_or_stay": ["F133–Si85"]}, "outcome": "One saddle was found on the path.", "values": [{"quantity": "barrier", "definition": "The energy of the saddle less that of the adsorbed complex. The path itself starts 0.06 eV above the latter, and no barrier between those two was calculated.", "eV": {"r²SCAN+rVV10": 2.11, "CCSD(T) on a cluster": 2.4, "HSE06-D3(BJ)": 2.15, "rev-vdW-DF2": 1.99, "RPBE": 2.16, "ωB97M-V": 2.23, "r²SCAN+rVV10 on a finer k-mesh": 2.11}, "agreement": "The slab's 4 methods with dispersion span 0.24 eV, or 11% of r²SCAN+rVV10's value.", "zero_point_term_to_add_eV": {"r²SCAN+rVV10": 0.02}}, {"quantity": "saddle's energy from the gas", "definition": "The energy of the saddle less that of the reactants apart. It's negative where the saddle lies below the gas's level.", "eV": {"r²SCAN+rVV10": 1.86, "CCSD(T) on a cluster": 2.13, "HSE06-D3(BJ)": 1.86, "rev-vdW-DF2": 1.78, "RPBE": 2.26, "ωB97M-V": 1.97, "r²SCAN+rVV10 on a finer k-mesh": 1.86}, "agreement": "The slab's 4 methods with dispersion agree on the sign, and span 0.19 eV, or 10% of r²SCAN+rVV10's value. RPBE, without dispersion, has the same sign as r²SCAN+rVV10.", "zero_point_term_to_add_eV": {"r²SCAN+rVV10": 0.05}}, {"quantity": "reverse barrier", "definition": "The energy of the saddle less that of the path's end.", "eV": {"r²SCAN+rVV10": 1.41, "CCSD(T) on a cluster": 1.62, "HSE06-D3(BJ)": 1.56, "rev-vdW-DF2": 1.33, "RPBE": 1.39, "ωB97M-V": 1.51, "r²SCAN+rVV10 on a finer k-mesh": 1.41}, "agreement": "The slab's 4 methods with dispersion span 0.23 eV, or 16% of r²SCAN+rVV10's value.", "zero_point_term_to_add_eV": {"r²SCAN+rVV10": -0.04}}, {"quantity": "largest rise", "definition": "Each method's own largest rise from one state to a later one, between the reactants and the products, among the states that it calculated. In r²SCAN+rVV10 it's from the adsorbed complex to the saddle.", "eV": {"r²SCAN+rVV10": 2.11, "CCSD(T) on a cluster": 2.4, "HSE06-D3(BJ)": 2.15, "rev-vdW-DF2": 1.99, "RPBE": 2.26, "ωB97M-V": 2.23, "r²SCAN+rVV10 on a finer k-mesh": 2.11}, "agreement": "The slab's 4 methods with dispersion span 0.24 eV, or 11% of r²SCAN+rVV10's value.", "zero_point_term_to_add_eV": {"r²SCAN+rVV10": 0.02}}, {"quantity": "adsorption energy", "definition": "The energy of the adsorbed complex less that of the reactants apart. It's negative where the gas binds, before it reacts. Only places near the reacting sites were searched.", "eV": {"r²SCAN+rVV10": -0.25, "CCSD(T) on a cluster": -0.27, "HSE06-D3(BJ)": -0.29, "rev-vdW-DF2": -0.21, "RPBE": 0.11, "ωB97M-V": -0.26, "r²SCAN+rVV10 on a finer k-mesh": -0.25}, "agreement": "The slab's 4 methods with dispersion agree on the sign, and span 0.08 eV, or 32% of r²SCAN+rVV10's value. RPBE, without dispersion, has the opposite sign to r²SCAN+rVV10.", "zero_point_term_to_add_eV": {"r²SCAN+rVV10": 0.03}}, {"quantity": "reaction energy", "definition": "The energy of the products apart less that of the reactants apart. It's negative where the step releases energy. The surface after was relaxed from this path's end, and may not be in its lowest form.", "eV": {"r²SCAN+rVV10": 0.73, "CCSD(T) on a cluster": 0.7, "HSE06-D3(BJ)": 0.5, "rev-vdW-DF2": 0.66, "RPBE": 0.79, "ωB97M-V": 0.67, "r²SCAN+rVV10 on a finer k-mesh": 0.73}, "agreement": "The slab's 4 methods with dispersion agree on the sign, and span 0.23 eV, or 32% of r²SCAN+rVV10's value. RPBE, without dispersion, has the same sign as r²SCAN+rVV10.", "zero_point_term_to_add_eV": {"r²SCAN+rVV10": 0.04}}, {"quantity": "reaction energy before anything leaves", "definition": "The energy of the path's end less that of the reactants apart.", "eV": {"r²SCAN+rVV10": 0.45, "CCSD(T) on a cluster": 0.51, "HSE06-D3(BJ)": 0.3, "rev-vdW-DF2": 0.45, "RPBE": 0.87, "ωB97M-V": 0.47, "r²SCAN+rVV10 on a finer k-mesh": 0.45}, "agreement": "The slab's 4 methods with dispersion agree on the sign, and span 0.17 eV, or 38% of r²SCAN+rVV10's value. RPBE, without dispersion, has the same sign as r²SCAN+rVV10.", "zero_point_term_to_add_eV": {"r²SCAN+rVV10": 0.09}}, {"quantity": "desorption energy of what leaves", "definition": "The energy of the products apart less that of the path's end. It includes the surface's relaxation afterwards, and no barrier to it was searched for.", "eV": {"r²SCAN+rVV10": 0.29, "CCSD(T) on a cluster": 0.19, "HSE06-D3(BJ)": 0.2, "rev-vdW-DF2": 0.21, "RPBE": -0.08, "ωB97M-V": 0.21, "r²SCAN+rVV10 on a finer k-mesh": 0.29}, "agreement": "The slab's 4 methods with dispersion agree on the sign, and span 0.09 eV, or 31% of r²SCAN+rVV10's value. RPBE, without dispersion, has the opposite sign to r²SCAN+rVV10.", "zero_point_term_to_add_eV": {"r²SCAN+rVV10": -0.05}}], "rate_constants": {"about": "log₁₀ of rates in s⁻¹ over one saddle at one site, by harmonic transition-state theory. Each takes its method's energies, and r²SCAN+rVV10's quantum vibrations of the atoms that the zero-point terms cover, with those under 50 cm⁻¹ raised to that. The spread is that of the methods with dispersion. It isn't the whole error, since tunnelling, other paths, anharmonic motion and the other atoms' entropy are left out. None is given where a barrier is too low for the theory, or from a molecule that the method binds by under 3kT. They haven't been checked against measurements, and aren't rates of growth or etching.", "tables": [{"of": "From the gas over the saddle. It's for a free site and an ideal gas at 1 Torr, and holds while adsorbed molecules mostly desorb again. None is given where they would mostly fill the site.", "rates": [{"celsius": 150, "log10_per_second": {"r²SCAN+rVV10": -20.4, "CCSD(T) on a cluster": -23.7, "HSE06-D3(BJ)": -20.5, "rev-vdW-DF2": -19.5, "RPBE": -25.3, "ωB97M-V": -21.8}, "spread_in_decades": 4.2}, {"celsius": 250, "log10_per_second": {"r²SCAN+rVV10": -16.1, "CCSD(T) on a cluster": -18.7, "HSE06-D3(BJ)": -16.1, "rev-vdW-DF2": -15.3, "RPBE": -20.0, "ωB97M-V": -17.2}, "spread_in_decades": 3.4}, {"celsius": 350, "log10_per_second": {"r²SCAN+rVV10": -13.1, "CCSD(T) on a cluster": -15.3, "HSE06-D3(BJ)": -13.1, "rev-vdW-DF2": -12.5, "RPBE": -16.4, "ωB97M-V": -14.0}, "spread_in_decades": 2.8}]}, {"of": "From the adsorbed complex over the saddle. The molecule can desorb instead, so this doesn't rank gases by how readily they react.", "rates": [{"celsius": 150, "log10_per_second": {"r²SCAN+rVV10": -13.8, "CCSD(T) on a cluster": -17.2, "HSE06-D3(BJ)": -14.2, "rev-vdW-DF2": -12.4, "RPBE": null, "ωB97M-V": -15.2}, "spread_in_decades": 4.8}, {"celsius": 250, "log10_per_second": {"r²SCAN+rVV10": -9.0, "CCSD(T) on a cluster": -11.7, "HSE06-D3(BJ)": -9.4, "rev-vdW-DF2": -7.8, "RPBE": null, "ωB97M-V": -10.1}, "spread_in_decades": 3.9}, {"celsius": 350, "log10_per_second": {"r²SCAN+rVV10": -5.7, "CCSD(T) on a cluster": -8.0, "HSE06-D3(BJ)": -6.0, "rev-vdW-DF2": -4.8, "RPBE": null, "ωB97M-V": -6.7}, "spread_in_decades": 3.2}]}, {"of": "Backwards from the path's end over the saddle. The molecule can desorb instead, so this doesn't rank gases by how readily they react.", "rates": [{"celsius": 150, "log10_per_second": {"r²SCAN+rVV10": -4.5, "CCSD(T) on a cluster": -7.0, "HSE06-D3(BJ)": -6.2, "rev-vdW-DF2": -3.5, "RPBE": null, "ωB97M-V": -5.6}, "spread_in_decades": 3.5}, {"celsius": 250, "log10_per_second": {"r²SCAN+rVV10": -1.4, "CCSD(T) on a cluster": -3.4, "HSE06-D3(BJ)": -2.8, "rev-vdW-DF2": -0.6, "RPBE": null, "ωB97M-V": -2.3}, "spread_in_decades": 2.8}, {"celsius": 350, "log10_per_second": {"r²SCAN+rVV10": 0.7, "CCSD(T) on a cluster": null, "HSE06-D3(BJ)": null, "rev-vdW-DF2": null, "RPBE": null, "ωB97M-V": null}}]}]}, "states": {"about": "All of these are r²SCAN+rVV10's, unless a key names another method. An atom's number is its place in the cell, and a bonded neighbour is any atom within about 1.3 times the sum of the covalent radii, which at a saddle can be a mere contact. Energies count from the surface before the step, with any arriving gas far away. An imaginary wavenumber is from DFT's curvature along a direction that the optimiser's model gave, so its size is a lower limit. Stiff vibrations are the harmonic ones above 1300 cm⁻¹, of the atoms around the reacting bonds alone. A slab's gap and edges are those of the whole thin slab at its k-points, surface states and underside included, so they aren't the material's own. Where a molecule has no bound empty level, its LUMO is a state of its box. The dipole is the whole cell's, and is positive where its positive end is on top.", "in_order": [{"state": "the surface before the step", "is": "a minimum", "lengths_Å": {"F133–Si85": 1.59}, "stiff_vibrations_per_cm": [3558], "bonded_neighbours_Å": {"Si85": "F133 1.59, N99 1.69, N94 1.71, N79 1.72", "F133": "Si85 1.59"}, "bader_charges_e": {"Si85": 3.27, "F133": -0.88}, "gap_eV": {"r²SCAN+rVV10": 4.66, "HSE06-D3(BJ)": 5.05}, "band_edges_from_the_vacuum_eV": {"r²SCAN+rVV10": {"highest_filled": -6.26, "lowest_empty": -1.6}, "HSE06-D3(BJ)": {"highest_filled": -6.92, "lowest_empty": -1.87}}, "dipole_e_Å": -0.94}, {"state": "the arriving gas", "is": "a molecule of HBr", "lengths_Å": {"H142–Br143": 1.42}, "stiff_vibrations_per_cm": [2637], "bonded_neighbours_Å": {"H142": "Br143 1.42", "Br143": "H142 1.42"}, "bader_charges_e": {"H142": 0.13, "Br143": -0.13}, "homo_lumo_gap_eV": {"r²SCAN+rVV10": 6.8, "HSE06-D3(BJ)": 7.32}}, {"state": "the adsorbed complex", "is": "a minimum off the path, the lowest that was found with the gas whole, which may lie at another site", "energy_eV": -0.25, "lengths_Å": {"H142–Br143": 1.42, "Br143–F139": 3.0, "Br143–H132": 2.77}, "stiff_vibrations_per_cm": [2618, 3499], "bonded_neighbours_Å": {"H132": "N99 1.02", "F139": "Si91 1.59", "H142": "Br143 1.42", "Br143": "H142 1.42"}, "bader_charges_e": {"H132": 0.43, "F139": -0.89, "H142": 0.14, "Br143": -0.11, "sum over the atoms from the gas": 0.03}, "gap_eV": {"r²SCAN+rVV10": 4.66, "HSE06-D3(BJ)": 5.05}, "dipole_e_Å": -0.85}, {"state": "the path's start", "is": "a minimum", "energy_eV": -0.19, "lengths_Å": {"Br143–Si85": 4.11, "H142–F133": 2.18, "H142–Br143": 1.42, "F133–Si85": 1.6}}, {"state": "the saddle", "is": "a saddle", "energy_eV": 1.86, "lengths_Å": {"Br143–Si85": 2.64, "H142–F133": 1.03, "H142–Br143": 1.79, "F133–Si85": 2.16}, "angles_deg": {"H142–Br143–Si85": 62, "F133–Si85–Br143": 67, "Br143–H142–F133": 142, "Si85–F133–H142": 89}, "imaginary_wavenumber_per_cm": 194, "stiff_vibrations_per_cm": [2186, 3561], "bonded_neighbours_Å": {"Si85": "N99 1.69, N94 1.71, N79 1.75, F133 2.16, Br143 2.64", "F133": "H142 1.03, Si85 2.16", "H142": "F133 1.03, Br143 1.79", "Br143": "H142 1.79, Si85 2.64"}, "bader_charges_e": {"Si85": 3.06, "F133": -0.79, "H142": 0.64, "Br143": -0.58}, "gap_eV": {"r²SCAN+rVV10": 3.91, "HSE06-D3(BJ)": 4.78}, "dipole_e_Å": -1.05}, {"state": "the path's end", "is": "a minimum", "energy_eV": 0.45, "lengths_Å": {"Br143–Si85": 2.27, "H142–F133": 0.94, "H142–Br143": 2.15, "F133–Si85": 4.33}, "stiff_vibrations_per_cm": [3566, 3599], "bonded_neighbours_Å": {"Si85": "N99 1.69, N94 1.71, N79 1.73, Br143 2.27", "F133": "H142 0.94", "H142": "F133 0.94", "Br143": "Si85 2.27"}, "bader_charges_e": {"Si85": 3.12, "F133": -0.76, "H142": 0.7, "Br143": -0.7}, "gap_eV": {"r²SCAN+rVV10": 4.66, "HSE06-D3(BJ)": 5.05}, "dipole_e_Å": -1.01}, {"state": "the surface after the step", "is": "a minimum", "lengths_Å": {"Br143–Si85": 2.25}, "stiff_vibrations_per_cm": [3561], "bonded_neighbours_Å": {"Si85": "N99 1.69, N94 1.72, N79 1.73, Br143 2.25", "Br143": "Si85 2.25"}, "bader_charges_e": {"Si85": 3.13, "Br143": -0.73}, "gap_eV": {"r²SCAN+rVV10": 4.66, "HSE06-D3(BJ)": 5.05}, "band_edges_from_the_vacuum_eV": {"r²SCAN+rVV10": {"highest_filled": -6.31, "lowest_empty": -1.65}, "HSE06-D3(BJ)": {"highest_filled": -6.96, "lowest_empty": -1.91}}, "dipole_e_Å": -0.97}, {"state": "the leaving gas", "is": "a molecule of HF", "lengths_Å": {"H142–F133": 0.92}, "stiff_vibrations_per_cm": [4093], "bonded_neighbours_Å": {"F133": "H142 0.92", "H142": "F133 0.92"}, "bader_charges_e": {"F133": -0.72, "H142": 0.72}, "homo_lumo_gap_eV": {"r²SCAN+rVV10": 9.74, "HSE06-D3(BJ)": 10.74}}]}, "structures": {"about": "Positions in Å of the reacting groups and the atoms that hold them, with the vacuum along +z. The minima and saddles are r²SCAN+rVV10's. The slab is periodic in its plane, so two bonded atoms may be printed a cell apart.", "the path's start": "N79 2.00 1.40 11.54; Si85 1.54 2.22 12.97; N94 2.19 3.80 13.14; N99 -0.14 2.35 12.95; F133 2.04 1.40 14.26; H142 0.87 1.75 16.06; Br143 -0.14 2.52 16.71", "the saddle": "N79 1.97 1.39 11.61; Si85 1.49 2.21 13.08; N94 2.22 3.76 13.17; N99 -0.18 2.41 12.90; F133 3.05 1.15 14.12; H142 2.49 1.19 14.98; Br143 0.91 1.77 15.61", "the path's end": "N79 1.98 1.38 11.57; Si85 1.51 2.24 13.00; N94 2.20 3.80 13.11; N99 -0.17 2.40 12.93; F133 4.57 -0.05 15.04; H142 3.76 0.42 15.19; Br143 1.82 1.34 15.06"}, "notes_on_the_results": {"doubts": ["The crystal's own narrow channels run straight through the slab, to its held back. Its lowest empty level lies at its back."]}, "run_times": ["search for a molecule's low forms with the learned potential OrbMol-v2, 2 runs (2 atoms): 9 to 16 s each on 8 vCPUs (AMD EPYC).", "search for the step's paths with the learned potential PET-MAD and D3(BJ) (143 atoms): 2,079 s on 16 vCPUs (AMD EPYC).", "r²SCAN+rVV10 relaxation, with the learned potential PET-MAD choosing the steps, 6 runs (141 to 143 atoms): 52 to 88 s each on 16 vCPUs (AMD EPYC, Intel Xeon).", "r²SCAN+rVV10 single point, with a search for lower electronic states, 12 runs (141 to 143 atoms): 58 to 485 s each on 16 vCPUs (AMD EPYC, AMD EPYC 9755, Intel Xeon, Intel Xeon 6975P-C).", "r²SCAN+rVV10 relaxation of a molecule in the DFT code, with the learned potential PET-MAD choosing the steps, 3 runs (2 atoms): 12 to 17 s each on 8 vCPUs (AMD EPYC, Intel Xeon).", "r²SCAN+rVV10 single point of a molecule in the DFT code, with a search for lower electronic states, 9 runs (2 atoms): 13 to 67 s each on 8 vCPUs (AMD EPYC, AMD EPYC 9755, Intel Xeon).", "r²SCAN+rVV10 search for saddles and their ends in the DFT code, with the learned potential PET-MAD choosing the steps (143 atoms): 503 s on 16 vCPUs (Intel Xeon).", "rev-vdW-DF2 single point of a molecule in the DFT code, with a search for lower electronic states, 4 runs (2 atoms): 14 to 19 s each on 8 vCPUs (AMD EPYC).", "RPBE single point of a molecule in the DFT code, with a search for lower electronic states, 4 runs (2 atoms): 8 to 9 s each on 8 vCPUs (AMD EPYC).", "HSE06-D3(BJ) single point of a molecule in the DFT code, with a search for lower electronic states, 4 runs (2 atoms): 13 to 21 s each on 8 vCPUs (AMD EPYC).", "ωB97M-V single point of a molecule in the DFT code, with a search for lower electronic states, 4 runs (2 atoms): 32 to 66 s each on 8 vCPUs (AMD EPYC).", "rev-vdW-DF2 single point, with a search for lower electronic states, 3 runs (141 atoms): 42 to 134 s each on 16 vCPUs (AMD EPYC, Intel Xeon).", "RPBE single point, with a search for lower electronic states, 3 runs (141 atoms): 25 to 35 s each on 16 vCPUs (AMD EPYC).", "HSE06-D3(BJ) single point, with a search for lower electronic states, 2 runs (141 atoms): 330 to 363 s each on 16 vCPUs (Intel Xeon, Intel Xeon 6975P-C).", "ωB97M-V single point, with a search for lower electronic states, 2 runs (141 atoms): 453 to 1,093 s each on 16 vCPUs (AMD EPYC, AMD EPYC 9755).", "rev-vdW-DF2 single points on 4 structures in the DFT code, with a search for lower electronic states (143 atoms): 184 s on 16 vCPUs (AMD EPYC).", "RPBE single points on 4 structures in the DFT code, with a search for lower electronic states (143 atoms): 153 s on 16 vCPUs (AMD EPYC 9755).", "HSE06-D3(BJ) single points on 4 structures in the DFT code, with a search for lower electronic states (143 atoms): 1,133 s on 16 vCPUs (Intel Xeon 6975P-C).", "ωB97M-V single points on 4 structures in the DFT code, with a search for lower electronic states (143 atoms): 4,431 s on 16 vCPUs (Intel Xeon).", "r²SCAN+rVV10 single points on 4 structures in the DFT code, with a search for lower electronic states (143 atoms): 689 s on 16 vCPUs (Intel Xeon).", "r²SCAN+rVV10 force constants by finite differences in the DFT code, 5 runs (141 to 143 atoms): 349 to 836 s each on 16 vCPUs (AMD EPYC, AMD EPYC 9755, Intel Xeon).", "r²SCAN+rVV10 force constants by finite differences in the DFT code, 2 runs (2 atoms): 31 to 41 s each on 8 vCPUs (AMD EPYC).", "search for bound states with the learned potential PET-MAD and D3(BJ) (143 atoms): 395 s on 16 vCPUs (AMD EPYC).", "HSE06-D3(BJ) single point, with a search for lower electronic states (141 atoms): 18 s on one H200.", "ωB97M-V single point, with a search for lower electronic states (141 atoms): 32 s on one H200.", "search for low forms with the learned potential PET-MAD and D3(BJ) (141 atoms): 1,085 s on 16 vCPUs (Intel Xeon).", "r²SCAN+rVV10 relaxation of a molecule in the DFT code, with the learned potential OrbMol-v2 choosing the steps, 2 runs (2 atoms): 12 to 13 s each on 16 vCPUs (AMD EPYC).", "single points of a molecule or a capped cluster in HSE06-D3(BJ), ωB97M-V, r²SCAN+rVV10, in a triple-zeta basis, in the DFT code, 7 runs (2 to 13 atoms): 3 to 88 s each on 8 vCPUs (AMD EPYC, Intel Xeon).", "CCSD(T) of a molecule or a capped cluster in a triple-zeta basis, with MP2 in a quadruple-zeta one, in the DFT code, 3 runs (2 to 11 atoms): 3 to 29 s each on 8 vCPUs (AMD EPYC).", "CCSD(T) of a molecule or a capped cluster in a triple-zeta basis, with MP2 in a quadruple-zeta one, in the DFT code, 4 runs (11 to 13 atoms): 25 to 30 s each on 16 vCPUs (AMD EPYC, Intel Xeon)."]}